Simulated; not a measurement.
{"formula": "Ti3TaSn2", "space_group": "Cmmm", "property": "magnetic ground state among collinear orders", "method": {"name": "r²SCAN", "program": "dft", "known_error": "On metals with no moment on V to Ni or in an f shell in our tests, it told rightly whether a magnet has a net moment or is an antiferromagnet in 4 of 7, gave moments to 7 of 18 that have no magnetic order, and made weak magnets' moments several times too large. Its competing phases and elements may have used any of our builds. Put on one zero, their energies agreed within 0.13 meV per atom in nine of ten, but about one magnetic run in fifty ended in another state."}, "notes": ["The moments are spins alone, and a site's is that within a sphere whose radius is about 0.4 of its atom's shortest bond.", "A label such as Ti2 counts that element's sites, in the structure's order.", "The values with spin–orbit coupling rest on a further run, with no atom moved and the spins started along c. All the others leave it out.", "The polarisation is averaged over about 0.1 eV."], "caution": "Some of these results are doubtful; see the notes after them.", "values": {"magnetic_order": "ferromagnetic", "kind_of_order_is_decided_in_this_method": false, "net_moment_μB_per_formula_unit": 0.82, "magnetisation_T": 0.087, "site_moments_μB": {"Ti2": 0.36, "Ta": -0.05}, "spin_polarisation_at_fermi_level_percent": 28, "with_spin_orbit": {"sizes_of_spin_moments_μB": {"Ti": {"from": 0.01, "to": 0.34}}, "net_spin_moment_μB_per_formula_unit": 0.73}, "without_it_on_the_same_k_points": {"sizes_of_spin_moments_μB": {"Ti": {"from": 0.01, "to": 0.34}}, "net_spin_moment_μB_per_formula_unit": 0.73}, "list_of_orders": [{"order": "parallel spins", "energy_meV_per_magnetic_atom": 0}, {"order": "spins opposed in all of the Ti2–Ti2 pairs at 3.73 Å and none at 4.53 Å", "energy_meV_per_magnetic_atom": 0.7}, {"order": "spins opposed in none of the Ti2–Ti2 pairs at 3.73 Å and all at 4.53 Å", "energy_meV_per_magnetic_atom": 5.6}, {"order": "spins opposed in all of the Ti2–Ti2 pairs at 3.73 Å and all at 4.53 Å (0.2 μB on Ti)", "energy_meV_per_magnetic_atom": 10.5}]}, "structure": {"cell": {"a": 4.396, "b": 13.384, "c": 3.731}, "sites": [["Ti", "2a", 0, 0, 0], ["Ti", "4i", 0, 0.3306, 0], ["Ta", "2c", 0.5, 0, 0.5], ["Sn", "4j", 0, 0.1564, 0.5]], "relaxed_in": "r²SCAN", "starting_structure": "a calculated one from the Alexandria database"}, "ground_state": {"method": "r²SCAN", "program": "dft", "energy_above_hull_meV_per_atom": 22}, "notes_on_the_results": {"notes": ["By their coarse meshes of k-points, the list's energies can be several meV off.", "Another structure of this formula, one built by analogy with a form of Ti₃NbAl₂, in space group P-3m1, lies 13 meV per atom below the crystal.", "The magnetic order is undecided, since the lowest states are too close to rank with confidence. One of them has opposed spins and no net moment, and the values are for another. DFT often gives a metal weak moments that the real one lacks, so this one's may not be real.", "This is the lowest state found from 14 collinear starts. The list's distances and energies, per magnetic atom, are from rougher runs with fewer k-points, on the structure relaxed from parallel spins. With the two compared states relaxed and with the full k-points, the best other state lies 0.2 meV per magnetic atom higher. The list leaves out the state without moments, which lies at +11.1. The atoms that count as magnetic here are 2/3 of the Ti."]}}